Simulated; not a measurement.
{"formula": "Mo6Fe7", "space_group": "R-3m", "property": "surface energy and work function", "of": {"face": "(0 1 -1 2)", "termination": "Mo2Fe2, with Fe at 0.54 Å, Mo at 0.90 Å, Fe at 1.26 Å, Mo at 1.63 Å, Fe at 1.99 Å, Mo2Fe2 at 2.52 Å and MoFe2 at 3.93 Å beneath it as cut"}, "method": {"name": "r²SCAN on a slab", "program": "dft", "known_error": "In our r²SCAN tests on four faces of Fe and Ni, work functions were 0.25 to 1.0 eV too low, and Fe's mean surface energy matched measurement; other magnets' are untested."}, "notes": ["The slab was started in the crystal's magnetic order, and no other was tried at the face.", "The surface stress is rough: in our test on one face of a metal, it went from 0.8 to 1.9 N/m with the mesh and the thickness.", "The moments are sizes, for each element's outermost atoms, however deep those lie. Each is within a sphere whose radius is about 0.4 of its atom's shortest bond, so a change in that bond at the face changes the value by that alone.", "The cut breaks 36.6 Mo–Fe (2.66 to 2.86 Å), 18.3 Mo–Mo (2.77 to 3.03 Å) and 9.2 Fe–Fe (2.38 Å) bonds per nm², for the two new faces together.", "The slab is bare and stoichiometric. A learned potential (PET-OMat) chose its cut and starting positions, from which r²SCAN relaxed it. A reconstruction may have been missed, and no other thickness was tried.", "The remaining notes are on the crystal's structure and ground state.", "r²SCAN puts the magnetic metals Cr, Fe and Co too low in energy beside many of their compounds, so one that has been made can seem unstable, most of all where that element is among its competing phases.", "r²SCAN can give a metal moments that are too large, or that the real one lacks, and can choose the wrong order."], "values": {"surface_energy_J_per_m2": 2.66, "work_function_eV": 4.44, "tensile_surface_stress_averaged_over_directions_N_per_m": 1.5, "outer_atoms_move_out_from_slab_middle_A": {"Mo": -0.29, "Fe": 0.07}, "moment_within_spheres_of_topmost_atoms_μB": {"Fe": 2.98}, "their_moment_within_spheres_in_the_crystal_μB": {"Fe": 2.4}}, "structure": {"cell": {"a": 4.793, "c": 26.052}, "sites": [["Mo", "6c", 0, 0, 0.1682], ["Mo", "6c", 0, 0, 0.3499], ["Mo", "6c", 0, 0, 0.4537], ["Fe", "3a", 0, 0, 0], ["Fe", "18h", 0.1656, 0.8344, 0.7429]], "relaxed_in": "r²SCAN", "starting_structure": "a calculated one from the Materials Project", "slab": {"atoms": 78, "thickness_A": 11.9, "surface_cell": {"a": 4.79, "b": 18.23, "gamma": 90.0}}}, "ground_state": {"method": "r²SCAN", "program": "dft", "energy_above_hull_meV_per_atom": 129, "magnetic_order": "antiferromagnetic"}, "run_times": {"this_property": ["The learned potential PET-OMat, first guess at the structure, which DFT may not use (26 atoms): 9 s on 4 vCPUs (AMD EPYC).", "The learned potential PET-OMat, screening and relaxations of candidate slabs, 3 runs (at most 96 atoms): from 54 s (1 face) to 2.9 min (6 faces) on 16 vCPUs, summing to 4.9 min.", "r²SCAN relaxation in a fixed cell, 2 runs (26 atoms, 64 k-points, spin-polarised, cell with vacuum): 2.5 min (7 steps) and 2.8 min (5 steps) on 4 vCPUs (AMD EPYC).", "r²SCAN relaxation in a fixed cell, 2 runs (78 atoms, spin-polarised, cell with vacuum): 4.0 min (16 k-points, 7 steps) and 7.2 min (24 k-points, 11 steps) on 16 vCPUs (AMD EPYC).", "r²SCAN single point, 3 runs (26 atoms, spin-polarised): from 98 s (144 k-points, cell with vacuum) to 11 min (576 k-points) on 4 vCPUs, summing to 15 min.", "r²SCAN single point, 3 runs (spin-polarised): from 2.4 min (26 atoms, 768 k-points) to 6.2 min (78 atoms, 48 k-points, cell with vacuum) on 16 vCPUs (AMD EPYC), summing to 11 min.", "r²SCAN single point (26 atoms, 612 k-points, spin-polarised): 8 s on one H100 GPU.", "Together these used 8.6 vCPU-hours and 8 s of an H100.", "These runs were for 4 cuts of its faces together."]}}